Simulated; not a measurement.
{"subject": "Segregation of P in place of Co to the coincidence interface of B20 CoSi(001) with Ti-terminated TiN(111)", "series": ["Guests in place of Co at the coincidence interface of B20 CoSi(001) with Ti-terminated TiN(111), in which the guest changes", "P in place of Co at the interfaces of CoSi (B20), in which the other material or the faces that meet changes"], "method": "Plane-wave PAW r²SCAN, at a cutoff of 510 eV, with no spin–orbit coupling, zero-point energy or entropy. The periodic cell has 249 sites and one guest for every 1.15 nm² of the interface, 8.8 Å from its images. Its size is fixed, and its second interface, whose atoms are held, is 13.7 Å away across the CoSi. The learned potential PET-MAD proposed forms at the interface from 82 starts. r²SCAN relaxed 6 of those forms, mostly the likeliest to be lowest. The perfect crystal, in a cell of 128 sites, was searched likewise. Throughout, the perfect crystal included, the guest replaces one Co atom. It may prefer another sort of site, which isn't compared here. A guest beside a vacancy wasn't tried, and a large one may lie lower there. Nor was it tried on the sites of the TiN or inside that, where it may lie lower. Relaxations ran to 0.015 eV/Å, looser than the program's default, on 3 k-points with a Gaussian smearing of 0.25 eV. Each energy is a single point on 22 k-points, at a smearing of 0.15 eV, with a search for lower electronic states, extrapolated to no smearing. In those the program solves a few k-points and interpolates to the rest, which isn't its default, and the search's trials take a coarser mesh. The other cells' meshes are about as dense. The other methods are such single points on r²SCAN's lowest structures, scaled to their own volume of CoSi: PBEsol (480 eV, lengths × 1.0007) and RPBE (480 eV, lengths × 1.0174). Neighbours are an element's atoms up to 1.25 times as far as its nearest. A segregation energy is a form's energy less that of the guest's lowest form in the perfect crystal, so a negative one means that the interface binds it. The perfect crystal's lowest form was also relaxed in r²SCAN in a cell of 432 sites. That changes its lowest energy by -0.27 eV in r²SCAN, and the segregation energies count from there. PBEsol and RPBE take r²SCAN's change. Whether the guest would dissolve or precipitate isn't tested.", "known_errors": "In our tests on 6 cases at interfaces, twice the area moved the lowest segregation energy by 0.04 eV on average (8% of the mean size, and at most 0.11 eV), and the change in the work of separation by 0.07 eV on average (8% of the mean size, and at most 0.18 eV). Harder searches on other potentials found a form over 0.05 eV lower, in the bulk or at the interface, in none of 20 random cases, and on the faces in 4 of 20. None of those tests had a compound wire or SiO2. ", "lab_check": "Too few measurements could be compared to pass or fail our segregation energies at interfaces. Against the only one, a loosely measured enthalpy at Al's interface with Al₂O₃, r²SCAN bound the guest too weakly, by 57% of the measured size.", "clean_interface": {"method": "r²SCAN", "surface_cells_of_wire_and_partner": [6, 15], "angle_between_their_shortest_lattice_vectors_deg": 0.0, "wire_strain_percent": 0, "partner_principal_strains_percent": [1.5, -2.4], "wire_thickness_A": 13.7, "partner_thickness_A": 9.4, "wire_atoms_in_a_full_layer": 24, "wire_atoms_added_at_the_interface": 0, "wires_outer_layers": [{"atoms": 24, "spacing_from_the_partners_first_layer_A": 2.4}], "pairs_across_the_interface": {"Co-N": {"shortest_A": 3.25}, "Co-Ti": {"shortest_A": 2.31, "within_3.43_A": {"pairs_per_nm2": 25.2, "mean_A": 2.88}}, "Si-N": {"shortest_A": 3.25}, "Si-Ti": {"shortest_A": 2.39, "within_3.25_A": {"pairs_per_nm2": 22.6, "mean_A": 2.79}}}, "work_of_separation_J_m2": 3.92, "work_of_parting_one_layer_within_the_wire_J_m2": 3.14, "doubts": ["Some of these results are doubtful; see the notes after them."], "found_by": "learned potentials' searches over translations and the number of the wire's formula units, with the lowest forms relaxed in r²SCAN. The orientation and termination were chosen, and the interface was kept sharp.", "notes_on_the_results": {"doubts": ["It has an electronic state 0.20 eV a cell below the one in which it was relaxed."]}}, "doubts": ["Some of these results are doubtful; see the notes after them."], "in_the_perfect_crystal": [{"form": "in place of Co", "r²SCAN": {"site_without_the_guest": {"neighbours": "7 Si at a mean 2.35 Å and 6 Co at a mean 2.70 Å", "Voronoi_volume_A3": 10.5}, "guest_off_that_site_A": 0.45, "guest_to_neighbours_A": {"Si": [2.25, 2.36, 2.43, 2.56, 2.64, 2.68, 2.7], "Co": [2.34, 2.35, 2.38, 2.62]}, "guest_Voronoi_volume_A3": 11.2, "largest_move_of_the_host_A": 0.31, "guest_Bader_charge_e": -1.01}}], "at_the_interface": [{"form": "in place of Co, 0.8 Å from the plane", "such_places_per_nm2": 0.87, "r²SCAN": {"site_without_the_guest": {"neighbours": "6 Si at a mean 2.37 Å, 5 Co at a mean 2.68 Å and 2 Ti at a mean 3.25 Å", "Voronoi_volume_A3": 11.7}, "guest_off_that_site_A": 1.13, "guest_to_neighbours_A": {"Co": [2.21, 2.26], "Ti": [2.36, 2.46], "Si": [2.42, 2.46, 2.68, 2.72, 3.03]}, "guest_Voronoi_volume_A3": 12.8, "largest_move_of_the_host_A": 0.37, "guest_Bader_charge_e": -1.03, "segregation_energy_eV": -3.12}}, {"form": "in place of Co, 0.7 Å from the plane (the roomiest site)", "such_places_per_nm2": 0.87, "r²SCAN": {"site_without_the_guest": {"neighbours": "6 Si at a mean 2.40 Å, 5 Co at a mean 2.75 Å and 3 Ti at a mean 3.26 Å", "Voronoi_volume_A3": 12.3}, "guest_off_that_site_A": 0.99, "guest_to_neighbours_A": {"Co": [2.27, 2.27], "Si": [2.35, 2.56, 2.64], "Ti": [2.39, 2.55, 2.61]}, "guest_Voronoi_volume_A3": 13.0, "largest_move_of_the_host_A": 0.48, "guest_Bader_charge_e": -1.09, "segregation_energy_eV": -3.06}}, {"form": "in place of Co, 0.8 Å from the plane", "such_places_per_nm2": 0.87, "r²SCAN": {"site_without_the_guest": {"neighbours": "5 Si at a mean 2.33 Å, 2 Ti at a mean 2.62 Å and 3 Co at a mean 2.66 Å", "Voronoi_volume_A3": 11.6}, "guest_off_that_site_A": 0.8, "guest_to_neighbours_A": {"Co": [2.12, 2.48], "Si": [2.28, 2.38], "Ti": [2.38, 2.42, 2.86]}, "guest_Voronoi_volume_A3": 12.6, "largest_move_of_the_host_A": 0.43, "guest_Bader_charge_e": -1.33, "segregation_energy_eV": -2.98}}, {"form": "in place of Co, 0.7 Å from the plane", "such_places_per_nm2": 0.87, "r²SCAN": {"site_without_the_guest": {"neighbours": "5 Si at a mean 2.30 Å, 2 Ti at a mean 2.58 Å and 3 Co at a mean 2.67 Å", "Voronoi_volume_A3": 11.5}, "guest_off_that_site_A": 0.74, "guest_to_neighbours_A": {"Co": [2.24], "Si": [2.29, 2.36, 2.61, 2.61], "Ti": [2.35, 2.48, 2.69]}, "guest_Voronoi_volume_A3": 12.5, "largest_move_of_the_host_A": 0.68, "guest_Bader_charge_e": -1.5, "segregation_energy_eV": -2.93}}, {"form": "in place of Co, 1.0 Å from the plane", "such_places_per_nm2": 0.87, "r²SCAN": {"site_without_the_guest": {"neighbours": "5 Si at a mean 2.33 Å, 2 Ti at a mean 2.61 Å and 3 Co at a mean 2.64 Å", "Voronoi_volume_A3": 11.6}, "guest_to_neighbours_A": {"Si": [2.25, 2.5, 2.55, 2.59], "Co": [2.27, 2.43, 2.63], "Ti": [2.44, 2.7, 2.96]}, "guest_Voronoi_volume_A3": 12.2, "largest_move_of_the_host_A": 0.27, "guest_Bader_charge_e": -1.25, "segregation_energy_eV": -2.85}}, {"form": "in place of Co, 0.9 Å from the plane", "such_places_per_nm2": 0.87, "r²SCAN": {"site_without_the_guest": {"neighbours": "5 Si at a mean 2.38 Å, 2 Ti at a mean 2.49 Å and 3 Co at a mean 2.69 Å", "Voronoi_volume_A3": 11.7}, "guest_off_that_site_A": 0.56, "guest_to_neighbours_A": {"Co": [2.21, 2.37], "Si": [2.28, 2.36, 2.67, 2.84], "Ti": [2.37, 2.64, 2.77]}, "guest_Voronoi_volume_A3": 12.3, "largest_move_of_the_host_A": 0.29, "guest_Bader_charge_e": -1.42, "segregation_energy_eV": -2.81}}], "lowest_form": {"segregation_energy_eV": {"r²SCAN": -3.12, "PBEsol": -3.04, "RPBE": -2.77}, "agreement": "The methods agree on the sign. In r²SCAN, PBEsol and RPBE the interface binds the guest. They span 0.35 eV, or 11% of the largest."}, "structure": {"about": "The lowest form at the interface, relaxed in r²SCAN, in Å, from the guest outwards. The interface is normal to z.", "cell": [[8.764, 0.0, 0.0], [-4.382, 13.147, 0.0], [-0.73, 0.115, 23.059]], "atoms": "P 0.00 0.00 0.00; Co -1.06 1.90 -0.39; Co -1.13 -1.93 -0.36; Ti 1.31 0.06 1.96; Si -2.39 0.01 -0.39; Si 2.43 -0.02 -0.37; Ti -1.57 0.05 1.89; Si 1.06 -2.27 -0.97; Si 1.12 2.27 -1.01; Si -1.11 -1.24 -2.53; N -0.16 -0.90 3.00; Ti -0.18 -2.66 1.80; Ti -0.21 2.73 1.74; Si 0.18 0.81 -3.27; Co -2.06 0.88 -2.54; Co 2.31 0.91 -2.48; N 1.26 1.82 2.94; Co 1.07 -1.31 -3.36; N -1.65 1.84 2.92; Co 3.31 2.06 -0.34; Co 3.32 -2.12 -0.34; Si -1.12 3.01 -2.46; Si -3.35 -2.13 -1.14; Si -3.33 2.19 -1.12; N 2.78 -0.86 2.96; Ti 2.70 -2.63 1.84; Ti 2.73 2.72 1.84; Ti -0.19 0.93 4.17; Si 3.18 -1.34 -2.57; N -3.11 -0.86 2.88; Ti -3.09 -2.62 1.68; Ti -3.11 2.71 1.65; Co 0.20 4.33 -1.03; Co -4.31 -0.03 -1.36; Ti 4.22 0.02 1.65; Co 0.19 -4.42 -0.94; Si -1.95 4.19 -0.25; Co -1.97 -3.44 -2.41; Co 1.09 3.09 -3.31; Si -2.04 -4.22 -0.28; Ti 1.27 -1.73 4.19; N 1.26 -3.52 2.96; Ti -1.66 -1.74 4.13; Si 0.22 -3.55 -3.22; N -1.65 -3.47 2.95; Co 2.37 -3.49 -2.41; Co -3.29 -1.29 -3.42; Si 2.46 4.32 -0.24; Si 2.49 -4.31 -0.22; Ti 2.76 0.92 4.14; Si 3.25 3.05 -2.48; Si -1.96 0.01 -4.72; Co -1.09 2.17 -4.63; Ti -3.12 0.91 4.09; Co -1.07 -2.23 -4.63; Si 2.40 0.02 -4.69; N -0.20 4.45 2.95; Si -4.18 0.86 -3.39; N 1.27 0.05 5.39; Co 0.19 -0.04 -5.56; Ti 1.25 3.53 4.16; Co -3.27 3.11 -3.34; N -1.67 0.04 5.38; N -4.56 1.79 2.90; Ti -1.66 3.54 4.15; Ti 1.25 -5.30 1.75; Ti 1.25 5.33 1.77; Ti -1.63 -5.29 1.91; Ti -1.67 5.35 1.92; Si 1.05 2.20 -5.46; N -0.20 -2.61 5.39; Si 1.06 -2.18 -5.50; N 2.72 4.46 2.99; N -0.21 2.67 5.41; Ti -0.18 -4.36 4.17; Co 3.28 2.19 -4.62; Co -4.18 4.30 -1.06; Co -2.02 5.28 -2.31; Co 3.28 -2.23 -4.64; Ti 4.21 -1.72 4.10; Si 0.23 5.25 -3.17; N -3.13 4.41 2.97; N 4.20 -3.48 2.90; Co 2.38 5.29 -2.34; Si -1.11 -5.71 -2.37; Co 4.57 -4.38 -1.13; N 2.74 -2.60 5.39; Ti 2.73 -4.36 4.15; Co -1.07 6.52 -0.16; N 2.72 2.67 5.41; Co 1.11 -5.67 -3.27; Si -1.95 -4.36 -4.62; Co -1.15 -6.55 -0.16; Si -1.94 4.42 -4.60; Si 4.62 -3.53 -3.28; Ti -0.21 -0.83 6.64; N -3.11 -2.61 5.38; N -3.12 2.66 5.39; Si -3.32 2.22 -5.48; Si -3.33 -2.18 -5.51; N 4.20 0.03 5.36; Si 2.42 -4.37 -4.63; Si 2.42 4.43 -4.59; N -0.18 -6.14 3.00; Ti 4.17 -5.23 1.74; Co 0.19 4.36 -5.46; Ti 1.27 1.79 6.65; Si 3.24 -5.73 -2.38; Co 0.19 -4.41 -5.49; Ti -1.68 1.78 6.65; Si -1.12 -1.36 -6.89; Ti -4.57 3.54 4.16; Co -2.00 0.88 -6.83; Ti 2.71 -0.85 6.59; Co 4.55 -0.04 -5.57; Ti -4.59 5.27 1.77; Co 2.38 0.88 -6.82; N 2.73 -6.06 2.99; Si -3.30 6.49 -0.65; Ti -3.11 -0.86 6.63; Si -4.14 5.26 -3.17; Ti -0.17 6.18 4.18; Si -1.12 3.03 -6.83; Ti 1.28 -3.48 6.63; N 1.26 -5.23 5.43; Ti -1.67 -3.49 6.65; N 1.26 5.29 5.45; N -1.67 -5.24 5.43; Si 0.25 0.82 -7.69; Si 3.25 -1.36 -6.89; N -1.66 5.28 5.44; N -0.21 0.87 7.81; Co -2.00 -3.50 -6.79; Co 1.12 -1.31 -7.75; Co 2.39 -3.50 -6.79; Ti -0.20 4.42 6.70; Co -1.08 6.55 -4.53; Co -1.08 -6.59 -4.53; N 1.28 -1.69 7.79; Ti -3.13 6.18 4.21; Si 3.27 3.03 -6.83; Co -4.20 4.36 -5.46; N -1.68 -1.73 7.86; Ti 5.64 -4.35 4.16; Ti -4.59 1.79 6.64; N 2.70 0.91 7.82; Co 1.11 3.06 -7.67; Co 4.57 -4.41 -5.50; Si 0.26 -3.54 -7.65; Ti 2.70 4.42 6.70; N -3.13 0.86 7.84; Co -3.26 -1.31 -7.76; Si 5.46 -6.52 -0.82; Co 5.51 -5.67 -3.27; Si 1.07 -6.55 -5.40; Ti 4.19 -3.48 6.64; Ti -3.12 4.41 6.69; N 4.20 -5.24 5.42; N 1.26 3.52 7.90; Si -4.13 0.82 -7.70; Co -1.99 5.27 -6.74; N 5.64 -6.09 2.95; N -1.68 3.52 7.90; N -4.59 5.27 5.43; Co 2.38 5.28 -6.73; Co -3.26 3.07 -7.68; Si -1.13 -5.73 -6.78; N -0.21 -4.35 7.86; N 4.18 -1.77 7.80; Ti -0.21 -6.10 6.69; Ti 1.25 0.05 9.02; Ti -1.66 0.00 9.04; Si 0.24 5.22 -7.59; Ti -0.17 -2.53 8.88; Co -1.05 2.15 -8.98; Si -1.93 0.00 -9.12; Ti -0.21 2.60 8.96; Co -1.04 -2.24 -9.01; N 2.71 -4.30 7.84; Si 2.46 -0.01 -9.11; Ti 2.72 -6.13 6.66; Si 3.26 -5.73 -6.80; N -3.12 -4.35 7.91; Ti -6.06 6.15 4.18; Co 1.13 -5.67 -7.65; Si 4.62 -3.55 -7.67; N -4.60 3.47 7.88; Ti 2.72 -2.51 9.04; Co 3.34 2.14 -8.98; Ti 2.71 2.60 9.13; Co 3.33 -2.25 -9.03; Ti -3.16 2.56 9.05; Ti -3.13 -2.61 9.07; Co 0.22 -0.04 -9.94; Ti -4.60 -0.03 8.87; N -0.21 6.14 7.92; Si 5.44 -6.55 -5.40; Si -4.12 5.23 -7.58; Si 1.09 2.20 -9.84; Si -1.94 -4.37 -9.00; Si 1.12 -2.19 -9.91; Si -1.93 4.39 -9.01; Si 2.45 4.38 -8.92; Si 2.46 -4.38 -9.09; Ti 1.27 -5.18 9.00; N -3.10 6.21 7.90; Ti -1.69 5.24 9.07; Si -3.26 2.22 -9.85; Ti -1.65 -5.21 9.14; Ti 1.25 5.30 9.16; Si -3.32 -2.17 -9.90; Ti 5.65 -6.12 6.73; Co 0.19 4.32 -9.81; Co 0.25 -4.42 -9.84; Co 4.58 -0.04 -9.98; Co 5.50 -5.67 -7.65; Co 0.34 -1.25 10.95; Si -0.42 1.05 11.04; Co -1.04 -6.61 -8.88; Ti 4.14 -5.20 8.98; Ti -4.53 5.25 8.93; Co -1.92 0.95 -11.25; Co -4.16 4.36 -9.77; Co 2.45 0.95 -11.23; Si -1.08 -1.36 -11.43; Co 0.48 3.31 11.09; Co 3.32 -6.61 -8.92; Si -0.58 -3.52 11.09; Co -3.94 -1.15 10.95; N -6.04 6.17 7.96; Si 2.58 -1.13 11.42; Co 4.56 -4.46 -9.93; Co -1.98 -3.50 -11.12; Si 1.12 -6.57 -9.76; Si -1.05 3.10 -11.44; Si -4.81 1.17 11.03; Si 3.32 3.09 -11.23; Co 2.43 -3.49 -11.34; Si 4.00 -3.47 11.02; Co -3.98 3.40 11.08; Co 2.40 5.28 -10.95; Co 0.29 -5.66 11.10; Si -0.40 5.43 11.22; Co -1.93 5.31 -11.16; Si -1.08 -5.75 -11.13; Si 5.44 -6.56 -9.73; Si 2.59 -5.61 11.41; Co 4.93 -5.62 11.11; Si -5.03 5.43 11.26"}, "notes_on_the_results": {"doubts": ["r²SCAN gives CoSi moments here that are probably that functional's error, and which have moved its values at such interfaces by up to about 30%. So the other methods are the better guide.", "In r²SCAN, at the interface, the cell without the guest is magnetic, which may be an artefact."]}, "run_times": ["relaxations with the learned potential PET-MAD, which propose the guest's sites, 2 runs (128 to 249 atoms): 71 to 967 s each on 16 vCPUs (AMD EPYC).", "r²SCAN relaxation, 3 runs (128 atoms): 78 to 251 s each on 8 vCPUs (AMD EPYC, Intel Xeon).", "r²SCAN single point, with a search for lower electronic states, in the DFT code, 9 runs (128 to 249 atoms): 32 to 314 s each on one H200.", "r²SCAN single point, with a search for lower electronic states, in the DFT code (128 atoms): 617 s on 16 vCPUs (AMD EPYC).", "PBEsol stresses of the perfect crystal, for its lattice, in the DFT code (8 atoms): 11 s on 16 vCPUs (AMD EPYC).", "PBEsol single point, with a search for lower electronic states, in the DFT code (128 atoms): 218 s on 16 vCPUs (AMD EPYC).", "PBEsol single point, with a search for lower electronic states, in the DFT code, 3 runs (128 to 249 atoms): 21 to 40 s each on one H200.", "RPBE stresses of the perfect crystal, for its lattice, in the DFT code (8 atoms): 11 s on 16 vCPUs (AMD EPYC).", "RPBE single point, with a search for lower electronic states, in the DFT code (128 atoms): 189 s on 16 vCPUs (AMD EPYC).", "RPBE single point, with a search for lower electronic states, in the DFT code (128 atoms): 24 s on one H100.", "r²SCAN relaxation (249 atoms): 16 s on one H200.", "r²SCAN relaxation, 9 runs (249 atoms): 266 to 657 s each on 16 vCPUs (AMD EPYC, Intel Xeon).", "RPBE single point, with a search for lower electronic states, in the DFT code, 2 runs (249 atoms): 40 to 51 s each on one H200.", "r²SCAN single point, with a search for lower electronic states, in the DFT code, 3 runs (128 to 432 atoms): 42 to 196 s each on one H100.", "r²SCAN relaxation (432 atoms): 20 s on one H100."]}